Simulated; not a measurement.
{"formula": "YSbO2S", "space_group": "P2_1/m", "property": "band gap under pressure", "method": {"name": "r²SCAN, from cells of slightly less and more volume with the shape and atoms relaxed, at 0 K", "program": "dft", "known_error": "In our tests of r²SCAN on nine mostly stiff crystals without moments, the gap's dE/d ln V was on average 1.0 eV from the measured one and its dE/dP 7 meV per GPa, though a soft crystal's error per GPa can be many times that."}, "notes": ["The slopes leave out spin–orbit coupling, which can change them.", "The remaining notes are on the crystal's structure and ground state.", "The gap in r²SCAN is typically 20 to 30% too narrow, by our tests."], "structure": {"cell": {"a": 6.267, "b": 3.899, "c": 7.572, "beta": 105.17}, "sites": [["Y", "2e", 0.2056, 0.25, 0.4314], ["Sb", "2e", 0.1805, 0.25, 0.9067], ["O", "2e", 0.9865, 0.25, 0.6451], ["O", "2e", 0.9877, 0.25, 0.1068], ["S", "2e", 0.5721, 0.25, 0.3129]], "relaxed_in": "r²SCAN", "starting_structure": "a calculated one from the Alexandria database"}, "values": {"gap_slope_with_pressure_meV_per_GPa": -45.0, "gap_slope_with_log_volume_eV": 3.44, "least_direct_gap_slope_with_log_volume_eV": 2.48, "hydrostatic_bulk_modulus_GPa": 76.4}, "ground_state": {"method": "r²SCAN", "program": "dft", "energy_above_hull_meV_per_atom": 85, "band_gap_eV": 2.29, "band_gap_with_spin_orbit_eV": 2.27, "magnetic_order": "none"}, "notes_on_the_results": {"notes": ["With 2% less and more volume (steps of 0.02 in ln V), and the shape and atoms relaxed, the pressure changes by +1.61 and −1.45 GPa, which is a bulk modulus of 76.4 GPa. Each 1% of volume changes a by 0.49%, b by 0.18% and c by 0.29%, and the angles too.", "The r²SCAN gap changes by −73 meV when squeezed and by +65 meV when stretched, so dE/d ln V is 3.44 eV and dE/dP is −45.0 meV per GPa.", "The least direct gap changes by −52 meV when squeezed and by +47 meV when stretched, so its dE/d ln V is 2.48 eV and its dE/dP is −32.4 meV per GPa."]}, "run_times": {"this_property": ["r²SCAN relaxation in a fixed cell, 9 runs (10 atoms, 200 k-points): from 8 s (4 steps) to 23 s (5 steps) on 16 vCPUs, summing to 1.9 min.", "r²SCAN single point with band energies, 3 runs (10 atoms, bands at 62 k-points): from 10 s (48 k-points) to 15 s (50 k-points) on 4 vCPUs (Intel Xeon), summing to 35 s.", "Together these used 32 vCPU-minutes."]}}